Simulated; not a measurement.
{"formula": "ReOF4", "space_group": "C2/c", "property": "dielectric response", "method": {"name": "r²SCAN+rVV10 finite displacements for the vibrations and the Born charges, by forces and Berry phases, and HSE06 perturbation theory for the electronic permittivity, at 0 K, in its magnetic order", "program": "dft", "known_error": "In our tests of this method on magnetic insulators in which HSE06 gave a value, most of them with a U, the electronic permittivity was typically 5% from the measured one (12 crystals, whose mean errors reached 10%), and the static one typically 7% (15, many measured at room temperature, whose mean errors reached 21%), but no tested crystal was made of layers or chains or had a moment on a 4d or 5d metal."}, "notes": ["Perturbation theory here doesn't take r²SCAN with spin, so the electronic permittivity is HSE06's, on the same structure.", "The indices and the reflectance, at normal incidence, hold well below the gap and above the vibrations, and the polarisability is by Clausius and Mossotti's relation. A single permittivity is a mean over directions, and the single index and the reflectance follow from the mean electronic permittivity. The principal indices are listed lowest first, and the birefringence is their spread.", "Tensors have x along a and y in the plane of a and b, and a Born tensor is that of the atom at its site's listed position, with a row for each direction of the field. An element's sites are numbered in the structure's order.", "The listed frequencies are harmonic, at Γ and transverse, with each degenerate set given once. Stability away from Γ wasn't calculated.", "The values leave out spin–orbit coupling.", "The remaining notes are on the crystal's structure and ground state.", "Without a U, the gap in r²SCAN+rVV10 of a compound with moments on an open d shell can be several times too narrow.", "With spin–orbit coupling a gap in r²SCAN+rVV10 is usually too narrow, so it needn't be nearer the real one than the gap without.", "The magnetic orders were compared without spin–orbit coupling, which is strong on Re, and can change which is lowest.", "r²SCAN+rVV10 can choose the wrong magnetic order, or give one to a crystal that really has none."], "caution": "The crystal's structure or ground state is in some doubt; see the notes after the results.", "structure": {"cell": {"a": 18.203, "b": 5.491, "c": 14.286, "beta": 113.59}, "sites": [["Re", "8f", 0.1102, 0.0867, 0.181], ["Re", "8f", 0.136, 0.4126, 0.8921], ["O", "8f", 0.1309, 0.1284, 0.6152], ["O", "8f", 0.1772, 0.375, 0.4782], ["F", "8f", 0.0015, 0.1453, 0.1084], ["F", "8f", 0.0373, 0.3544, 0.8973], ["F", "8f", 0.0794, 0.3862, 0.2739], ["F", "8f", 0.0794, 0.1123, 0.7715], ["F", "8f", 0.1306, 0.3662, 0.1231], ["F", "8f", 0.1724, 0.1302, 0.9676], ["F", "8f", 0.2096, 0.3591, 0.834], ["F", "8f", 0.2051, 0.1409, 0.2941]], "relaxed_in": "r²SCAN+rVV10", "starting_structure": "a measured one from the Crystallography Open Database"}, "values": {"static_permittivity": 4.1, "electronic_permittivity": 2.4, "ionic_permittivity": 1.7, "refractive_index": 1.55, "principal_refractive_indices": [1.523, 1.552, 1.574], "birefringence": 0.052, "reflectance_below_the_gap": 0.046, "electronic_polarisability_Å3_per_formula_unit": 6.22, "static_permittivity_tensor": [[3.1, 0, -0.17], [0, 5.36, 0], [-0.17, 0, 3.83]], "electronic_permittivity_tensor": [[2.32, 0, -0.02], [0, 2.48, 0], [-0.02, 0, 2.4]], "born_charges_e": [{"site": "Re1", "mean": 4.24, "tensor": [[4.03, 0.34, 0.12], [0.1, 4.54, -0.17], [-0.31, -0.06, 4.15]]}, {"site": "Re2", "mean": 4.33, "tensor": [[4.03, -0.22, -0.22], [-0.02, 4.59, -0.3], [0.25, -0.16, 4.37]]}, {"site": "O1", "mean": -0.68, "tensor": [[-0.49, -0.28, 0.23], [-0.37, -0.91, 0.42], [0.32, 0.44, -0.64]]}, {"site": "O2", "mean": -0.71, "tensor": [[-0.31, 0.05, -0.06], [0.14, -0.94, 0.54], [-0.17, 0.56, -0.89]]}, {"site": "F1", "mean": -0.82, "tensor": [[-1.3, 0.18, -0.54], [0.19, -0.44, 0.1], [-0.5, 0.11, -0.72]]}, {"site": "F2", "mean": -0.82, "tensor": [[-1.6, -0.24, 0.04], [-0.25, -0.44, 0.04], [-0.08, 0.02, -0.41]]}, {"site": "F3", "mean": -1.13, "tensor": [[-0.51, 0.07, -0.01], [0.15, -1.43, -1.07], [0.05, -0.97, -1.44]]}, {"site": "F4", "mean": -1.12, "tensor": [[-0.71, 0.4, 0.39], [0.38, -1.41, -0.97], [0.36, -0.89, -1.25]]}, {"site": "F5", "mean": -0.84, "tensor": [[-0.55, -0.39, 0.24], [-0.37, -1.32, 0.42], [0.27, 0.46, -0.66]]}, {"site": "F6", "mean": -0.86, "tensor": [[-0.45, 0.11, -0.08], [0.14, -1.31, 0.55], [-0.13, 0.6, -0.83]]}, {"site": "F7", "mean": -0.8, "tensor": [[-1.35, 0.19, 0.41], [0.16, -0.45, -0.06], [0.39, -0.08, -0.61]]}, {"site": "F8", "mean": -0.78, "tensor": [[-0.79, -0.15, -0.53], [-0.08, -0.47, -0.15], [-0.43, -0.18, -1.07]]}], "infrared_active_frequencies_cm-1": [37, 41, 44, 45, 56, 62, 66, 68, 72, 79, 86, 102, 108, 123, 126, 134, 137, 144, 149, 156, 165, 181, 188, 190, 192, 208, 209, 228, 232, 232, 236, 241, 245, 256, 258, 272, 278, 278, 281, 283, 288, 305, 307, 313, 315, 330, 332, 340, 347, 539, 551, 567, 574, 655, 658, 662, 664, 668, 673, 678, 699, 702, 705, 706, 707, 1115, 1122, 1124, 1125], "permittivity_that_each_adds": [0.01, 0.0, 0.0, 0.0, 0.01, 0.01, 0.04, 0.02, 0.03, 0.01, 0.0, 0.04, 0.03, 0.26, 0.0, 0.0, 0.02, 0.0, 0.0, 0.07, 0.01, 0.01, 0.03, 0.02, 0.26, 0.0, 0.07, 0.03, 0.04, 0.02, 0.0, 0.0, 0.01, 0.01, 0.0, 0.03, 0.02, 0.0, 0.01, 0.0, 0.0, 0.03, 0.01, 0.02, 0.0, 0.01, 0.01, 0.02, 0.0, 0.02, 0.08, 0.09, 0.0, 0.0, 0.03, 0.09, 0.01, 0.0, 0.05, 0.02, 0.02, 0.0, 0.03, 0.0, 0.0, 0.01, 0.01, 0.0, 0.0], "other_optical_frequencies_cm-1": [26, 26, 34, 38, 45, 48, 58, 63, 67, 76, 77, 79, 85, 86, 102, 105, 125, 129, 137, 137, 148, 154, 160, 163, 177, 189, 191, 197, 204, 208, 224, 225, 238, 239, 243, 243, 262, 266, 276, 279, 281, 285, 290, 293, 308, 310, 316, 318, 329, 335, 342, 346, 539, 551, 571, 587, 654, 658, 661, 662, 665, 680, 699, 700, 701, 703, 706, 707, 1117, 1119, 1127, 1128], "highest_polar_longitudinal_frequency_cm-1": 1132}, "ground_state": {"method": "r²SCAN+rVV10", "program": "dft", "energy_above_hull_meV_per_atom": 0, "magnetic_order": "antiferromagnetic", "kind_of_order_is_decided_in_this_method": false}, "notes_on_the_results": {"notes": ["Of the 1.70 that the ions add to the mean permittivity, 0.26 comes from the vibration at 123 cm⁻¹ (kinetic energy 64% F, 24% Re and 12% O) and 0.26 from that at 192 cm⁻¹ (85% F). The polar vibrations' mean frequency, weighted by what each adds and taken over inverse squares, is 173 cm⁻¹. That leaves out those under 68 cm⁻¹, which together add only 0.07.", "The lowest optical vibration's kinetic energy is 64% Re and 32% F, and the highest one's 92% O.", "The structure's symmetry forbids piezoelectricity.", "For comparison, the crystal was relaxed again and calculated wholly in PBEsol, with a U of 2.5 eV on Re, without dispersion forces. Its volume there is 26.9% larger. Its gap on the k-mesh is then 1.76 eV. That gives a mean electronic permittivity of 2.17 and a static one of 3.52, with the lowest vibration at 9 cm⁻¹. That relaxation, and any run in PBEsol with phonons or Berry phases, count in this record's times, but not in its values.", "The remaining notes are on the crystal's structure and ground state.", "Its volume ends 8% smaller than in the measured structure from which it began. The calculation leaves out thermal and zero-point expansion.", "The magnetic order is undecided, since the lowest states are too close to rank with confidence.", "The ground state's band edges weren't searched for again with spin–orbit coupling, so its gap with that may be too wide."]}, "run_times": {"this_property": ["r²SCAN+rVV10 finite-difference Γ-point phonons with their ground state (48 atoms, 30 k-points, spin-polarised): 2.5 h on 16 vCPUs (Intel Xeon).", "r²SCAN+rVV10 single point with Berry-phase polarisation, 73 runs (48 atoms, 6×6×6 k-mesh, spin-polarised): 3.6 to 12 min each on 16 vCPUs, summing to 10 h.", "HSE06 single point (48 atoms, 12 k-points, spin-polarised): 4.5 min on 16 vCPUs (Intel Xeon).", "HSE06 DFPT permittivity and Born charges with their ground state (48 atoms, 12 k-points, further k-points of its own for the field's response, spin-polarised): 41 min on 32 vCPUs (Intel Xeon).", "PBEsol+U single point, 2 runs (48 atoms, 24 k-points, spin-polarised): 32 to 36 s each on 16 vCPUs (Intel Xeon).", "PBEsol+U search for the lowest filling of the orbitals (48 atoms, 5 k-points, spin-polarised, light settings): 95 s on 4 vCPUs (Intel Xeon).", "PBEsol+U relaxation, 3 runs (48 atoms, spin-polarised): from 48 s (16 k-points, 2 steps) to 7.4 min (24 k-points, 26 steps) on 16 vCPUs (Intel Xeon), summing to 13 min.", "PBEsol+U single point with band energies, 2 runs (48 atoms, 54 k-points, spin-polarised): 1.8 min (bands at 50 k-points) and 2.6 min (bands at 60 k-points) on 16 vCPUs.", "PBEsol+U DFPT Γ-point phonons, permittivity and Born charges with their ground state (48 atoms, 24 k-points, further k-points of its own for the field's response, spin-polarised): 43 min on 16 vCPUs (Intel Xeon).", "Together these used 241 vCPU-hours."]}}